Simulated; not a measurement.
{"formula": "CaMg2TcN4", "space_group": "Pmn2_1", "property": "magnetic ordering temperature, exchange couplings and magnons", "method": {"name": "r²SCAN fit to collinear orders' energies, with a classical Monte Carlo", "program": "The DFT code and UppASD 6.0.2", "known_error": "On insulators in our tests, it came within a quarter of the measured ordering temperature for 8 of 17, and was mostly too high."}, "notes": ["These values belong to the calculated collinear order, which may well not be the real one, and another order would have others.", "The couplings are from the energies of collinear orders, with the relaxed crystal held. 21 runs were made, in cells of up to 32 atoms. The k-meshes have 48 to 96 points.", "The model leaves out anisotropy, which can hold a collinear order against a small gain.", "The Curie–Weiss temperature is much rougher than an ordering temperature, and can have the wrong sign where couplings compete.", "A coupling's neighbours are the number of such pairs that an atom of its first site has, on average.", "With the same couplings, quantum spins S would have mean-field and Curie–Weiss temperatures (S + 1)/S times as large as these classical ones.", "The remaining notes are on the crystal's structure and ground state.", "r²SCAN can choose the wrong magnetic order, or give one to a crystal that really has none."], "caution": "Some of these results are doubtful; see the notes after them.", "structure": {"cell": {"a": 7.171, "b": 5.821, "c": 5.328}, "sites": [["Ca", "2a", 0, 0.1689, 0], ["Mg", "4b", 0.247, 0.3278, 0.4827], ["Tc", "2a", 0, 0.814, 0.4727], ["N", "2a", 0, 0.1311, 0.5362], ["N", "2a", 0, 0.7861, 0.128], ["N", "4b", 0.2096, 0.6674, 0.5943]], "relaxed_in": "r²SCAN", "starting_structure": "a calculated one from the Alexandria database"}, "values": {"neel_temperature_K": null, "mean_field_temperature_K": null, "curie_weiss_temperature_K": 27, "model_keeps_the_order": false, "magnon_bandwidth_meV": null, "mean_spins_with_what_they_induce_μB": {"Tc": 1.0}, "chief_couplings": [{"pair": "Tc–Tc", "distance_Å": 4.96, "neighbours": 4, "spins": "half opposed", "J_meV": 1.22}, {"pair": "Tc–Tc", "distance_Å": 5.33, "neighbours": 2, "spins": "opposed", "J_meV": -3.12}, {"pair": "Tc–Tc", "distance_Å": 5.77, "neighbours": 4, "spins": "half opposed", "J_meV": 3.47}, {"pair": "Tc–Tc", "distance_Å": 5.82, "neighbours": 2, "spins": "opposed", "J_meV": -0.33}, {"pair": "Tc–Tc", "distance_Å": 7.17, "neighbours": 2, "spins": "opposed", "J_meV": -1.76}, {"pair": "Tc–Tc", "distance_Å": 7.89, "neighbours": 2, "spins": "parallel", "J_meV": -0.39}, {"pair": "Tc–Tc", "distance_Å": 8.93, "neighbours": 4, "spins": "parallel", "J_meV": -0.14}]}, "ground_state": {"method": "r²SCAN", "program": "dft", "energy_above_hull_meV_per_atom": 0, "magnetic_order": "antiferromagnetic"}, "notes_on_the_results": {"notes": ["They are fitted to E = −Σ J e·e over pairs of unit vectors, so a positive J favours parallel spins. There are 7 couplings, out to 8.9 Å, which take in those of longer bonds. The fit has no separate term for one bond within that reach, at 7.89 Å, so its coupling is either missing or taken in by others. The fit misses the energies by 0.08 meV per spin, where those energies span 20 meV per spin.", "All of one atom's couplings add up to: Tc +9.10 meV. In such a sum each counts as positive where it favours this order. In the model, parallel spins lie 1.0 meV per spin above this order, with the structure held.", "Cooled in UppASD, the model ends in a spiral or canted state, 0.19 meV per spin below this order. That gain is 4.0% of the cooled state's energy. In that state the Tc–Tc pairs at 4.96 Å that are opposed in this order have a mean cosine of +0.98, and the Tc–Tc pairs at 4.96 Å that are parallel in this order have a mean cosine of −0.50.", "In a classical Monte Carlo (UppASD) the cooled state orders at 11 K, against 37 K in mean field. Since that state isn't the collinear order that was calculated, neither of its temperatures is given as a value.", "The remaining notes are on the crystal's structure and ground state.", "Calculated moments can open a gap as narrow as this crystal's in one that is really a metal, as r²SCAN's do in TaSe₂, though a real gap may also be wider."]}, "run_times": {"this_property": ["r²SCAN single point, 20 runs (spin-polarised): from 16 s to 55 s (both of those: 32 atoms, 48 k-points) on 16 vCPUs, summing to 11 min.", "r²SCAN single point (16 atoms, 96 k-points, spin-polarised): 59 s on 4 vCPUs (Intel Xeon).", "UppASD, classical Heisenberg Monte Carlo temperature scan with the model's ground state (4 spins and 40 couplings per cell, supercells of some thousands of spins): 20 s on 16 vCPUs (AMD EPYC).", "Together these used 3.0 vCPU-hours."]}}